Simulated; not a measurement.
{"formula": "Mn2Hf3S8", "space_group": "C2/m", "property": "Bader charges", "method": {"name": "r²SCAN, with Bader's analysis of the density", "program": "our DFT code", "known_error": "In our tests on over 100 crystals, our DFT code's and VASP's mean charges of an element differed by 0.01 e in the median, and by about 0.3 e at most, in perchlorates, where our DFT code's match a calculation with all the electrons."}, "notes": ["Sites are numbered by element in the order of the structure's list, and are given only where an element's atoms differ by 0.05 e or more.", "A Bader charge is not an oxidation state: in a salt it's usually smaller, and in an alloy it also counts how the atoms share the space.", "Our own script averages the atoms' charges, and gives any maximum of the density on a bond between two like atoms of a non-metal or metalloid to those atoms.", "The values leave out spin–orbit coupling.", "The remaining notes are on the crystal's structure and ground state.", "r²SCAN can choose the wrong magnetic order, or give one to a crystal that really has none."], "caution": "The crystal's structure or ground state is in some doubt; see the notes after the results.", "structure": {"cell": {"a": 12.002, "b": 7.289, "c": 6.407, "beta": 95.86}, "sites": [["Mn", "4i", 0.2822, 0, 0.9371], ["Hf", "2a", 0, 0, 0], ["Hf", "4h", 0, 0.254, 0.5], ["S", "4i", 0.1173, 0, 0.3493], ["S", "4i", 0.3813, 0, 0.6271], ["S", "8j", 0.1262, 0.2385, 0.851]], "relaxed_in": "r²SCAN", "starting_structure": "a calculated one from the Alexandria database"}, "values": {"mean_charges_e": {"Mn": 1.3, "Hf": 2.25, "S": -1.17}, "charges_of_unlike_sites_e": {"S1": -1.16, "S2": -1.12, "S3": -1.2}, "mean_basin_volumes_Å3": {"Mn": 12.5, "Hf": 12.2, "S": 27.2}}, "ground_state": {"method": "r²SCAN", "program": "our DFT code", "energy_above_hull_meV_per_atom": 40, "magnetic_order": "antiferromagnetic"}, "notes_on_the_results": {"notes": ["The remaining notes are on the crystal's structure and ground state.", "Without a U, the gap in r²SCAN of a compound with moments on an open d shell can be several times too narrow."]}, "run_times": {"this_property": ["Our DFT code, r²SCAN single point with Bader charges (26 atoms, 72 k-points, spin-polarised): 49 s on 16 vCPUs (AMD EPYC)."]}}